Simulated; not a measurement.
{"property": "core-level binding energies and their shifts (XPS)", "surface": "β-Si₃N₄(0001) with 6.0 NH₂ and 6.0 NH per nm²", "species": "BH3 (borane), adsorbed whole. Its B is bonded to 1 N of the surface.", "structure_from": "r²SCAN+rVV10 in our DFT code relaxed it, after a search with a learned potential. It's the lowest structure found in which the adsorbate stays whole, and its reactions, which may lead lower, weren't searched for. In that functional it lies at -1.76 eV from the clean slab and the free adsorbate.", "series": ["Core levels after adsorption of compounds of B on β-Si₃N₄(0001) with 6.0 NH₂ and 6.0 NH per nm², changing the ligands", "Core levels after adsorption of the compounds MH3 on β-Si₃N₄(0001) with 6.0 NH₂ and 6.0 NH per nm², changing the central atom M", "Core levels after adsorption of BH3 on the metals, nitrides and oxides that meet in selective deposition, changing the surface"], "slab": "The slab was cut from the bulk crystal, with five atomic planes. Its lowest layers are held at the bulk's places, and their cut bonds are capped with H. Its top was annealed with the learned potential PET-MAD-S 1.6, and r²SCAN+rVV10 then chose among several forms. Here its cell has 45 Si, 69 N, 48 H and B in all, on 1.50 nm², which makes 0.67 of the added species per nm². The crystal's own narrow channels run straight through the slab, to its held back.", "definition": "A binding energy is the energy that takes one electron out of that atom's core shell, with the other electrons relaxed and the nuclei held, as in the main line of an X-ray photoelectron spectrum (XPS). It counts from the clean face's vacuum level, with the substrate's own lines held where they are on the clean face, as spectra are aligned in practice. A measured spectrum counts from the sample's Fermi level, and so lies several eV lower, so it's the distances between the lines here, the substrate's included, that compare with one. A shift is this line less the other, so that a positive one is a higher binding energy. Its initial-state part is the change in the depth of the shell's Kohn–Sham level without a hole, and its final-state part is the rest, which is negative where the hole is better screened. Satellites, multiplets and vibrations are left out.", "method": "Plane-wave PAW DFT in VASP 6.6.1, in r²SCAN, HSE06 and PBEsol, all on that one structure, with a cutoff of 450 eV, real-space projectors, Gaussian smearing of 0.05 eV, the Γ point, and the Coulomb kernel cut off across the vacuum. The PAW files are Si_GW, N_GW, H and B. Each energy is the difference of two self-consistent total energies, with and without the hole (ΔSCF). The hole is spherical and has no spin, and the rest of the core is frozen. The runs have no spin. The electron leaves the slab. Our own classical correction turns the thin slab, with a hole in every cell, into a thick solid with one hole. It treats the hole as a charge in a layered dielectric (after Komsa and Pasquarello, Phys. Rev. Lett. 110, 095505, 2013), whose permittivity is the slab's own answer to a field in r²SCAN. With a hole the bands' fillings are held, with few or no empty bands, so VASP's warnings of too few bands and of their order are expected. The energy is minimised until a step gains under 3 meV, or for at most 16 steps (twice, if those still gain over 30), in PBEsol from the ground state's orbitals, and then in each other functional from the last one's. That aims at the state which grows out of the ground state, though where the hole pulls an empty level down, electrons can drift into it. Charges are Bader's, from critic2, and count the hole's own. They're only a rough guide to a shift, since a hole makes its atom's basin swell, and the border between two atoms of one element moves easily. So a species' gain of Bader electrons overstates what the hole draws from the slab, most of all where its atom is bonded to the surface. A bond here is a distance within about 0.4 Å of the sum of two covalent radii.", "scale": "The calculation gives only differences, so each functional is made to match one measured line of each element, which no shift depends on: B 1s at 199.98 eV in BCl3 gas (as given by Beach, 1985); N 1s at 405.52 eV in NH3 gas (as given by Jana and Herbert, 2023); Si 2p3/2 at 107.1 eV in SiH4 gas (our estimate from the 107.3 eV that Ozaki et al., 2016 give for Si 2p, which we take for the doublet's centre).", "known_errors": "Our lab check was on OH, water and small molecules on oxides, half of them on TiO₂. r²SCAN missed 14 measured shifts between two lines of one element in one sample by 0.30 eV on average, or 11% of their mean size (HSE06 by 0.31 eV and PBEsol by 0.29 eV), and by 1.1 at most, and had the right sign in 14 of the 14 of 0.2 eV or more. It missed 4 distances between lines of unlike elements by 0.34 eV on average, or 0.16% (HSE06 by 0.26 eV and PBEsol by 0.53 eV), and by 0.5 at most. That met our own marks. It had no case like this one, with such a species on this sort of substrate, so these values' errors may be larger. On the molecules by which we chose the PAW files, r²SCAN's shifts differed on average from those of all-electron PySCF, whose whole core relaxes, by 0.10 eV for B (3%; 5 molecules; 0.12 eV in the final-state part alone), 0.04 eV for N (1%; 8 molecules; 0.02 eV in the final-state part alone) and 0.18 eV for Si (7%; 6 molecules; 0.11 eV in the final-state part alone). In tests on a few insulators and semiconductors, a line moved by 0.03 eV on average and 0.16 at most with the holes twice as far apart, at the same coverage (21 holes, in PBEsol); by 0.03 eV on average and 0.10 at most with a thicker slab (9 holes, in PBEsol); by 0.01 eV on average and 0.08 at most with a finer k-mesh (15 holes, in PBEsol); by 0.03 eV on average and 0.13 at most with a cutoff of 600 eV and exact projectors (9 holes, in r²SCAN). Between our thin slabs of one compound, the distance of the substrate's own lines from each other varies by up to about 0.4 eV (0.7 in SrTiO₃). No shift of a surface species from a free molecule was checked against measurements, and such a one also has the error of the face's vacuum level. The lines are for this coverage, and include the field of the species in the other cells. In three PBEsol tests outside metals, a quarter of the coverage moved a line by 0.14 to 0.37 eV, or 14 to 27% of the species' change to the vacuum level. A line also depends on its structure: bonds 0.02 Å shorter moved one molecule's Hf 4f by 0.22 eV.", "substrate": {"about": "Its own lines are of a hole on one atom near the clean slab's middle, which is only 4 Å under its outermost atoms, moved by their initial-state shifts to the mean of that element's atoms there.", "binding_energy_eV": {"Si 2p3/2": {"r²SCAN": 104.67, "HSE06": 104.68, "PBEsol": 104.55}, "N 1s": {"r²SCAN": 400.42, "HSE06": 400.44, "PBEsol": 400.55}}, "standard_deviation_of_those_atoms'_levels_in_r²SCAN_eV": {"Si": 0.05, "N": 0.1}, "electronic_permittivity_in_the_slab's_middle_in_r²SCAN": 4.1, "change_of_the_vacuum_level_from_the_clean_face's_in_r²SCAN_eV": 0.83}, "lines": [{"line": "B 1s", "atom": "B1", "which_is": "B in BH3, bonded to 3 H, and to N of the surface", "atoms_like_it_with_itself": 1, "bond_lengths_ang": {"H": [1.21, 1.22, 1.22], "surface N": [1.63]}, "height_over_the_clean_face's_outermost_heavy_atom_ang": 1.5, "binding_energy_eV": {"r²SCAN": 192.01, "HSE06": 191.82, "PBEsol": 192.2}, "shifts": [{"from": "free BH3's B bonded to 3 H", "eV": {"r²SCAN": -5.83, "HSE06": -5.87, "PBEsol": -5.99}, "initial-state_part_in_r²SCAN_eV": -3.19, "final-state_part_in_r²SCAN_eV": -2.64}], "in_r²SCAN": {"bader_charge_without_and_with_the_hole_e": [1.85, 0.18], "species'_gain_of_bader_electrons_with_the_hole": 0.48, "correction_for_the_hole's_images_already_included_eV": 2.29}}, {"line": "N 1s", "atom": "N2", "which_is": "surface N bonded to 2 H and Si, and to B of the species", "atoms_like_it_with_itself": 1, "bond_lengths_ang": {"H": [1.02, 1.02], "Si": [1.8], "species B": [1.63]}, "hydrogen_bonds": ["donated to N, 2.13 Å from the H"], "height_over_the_clean_face's_outermost_heavy_atom_ang": 0.0, "binding_energy_eV": {"r²SCAN": 403.33, "HSE06": 403.36, "PBEsol": 403.31}, "shifts": [{"from": "the substrate's own line", "eV": {"r²SCAN": 2.91, "HSE06": 2.93, "PBEsol": 2.76}, "initial-state_part_in_r²SCAN_eV": 2.0, "final-state_part_in_r²SCAN_eV": 0.91}], "in_r²SCAN": {"bader_charge_without_and_with_the_hole_e": [-1.68, -1.49], "correction_for_the_hole's_images_already_included_eV": 2.08}}], "agreement_of_the_functionals": {"shifts_whose_sign_they_agree_on": 2, "shifts_whose_sign_they_disagree_on": 0, "their_mean_span": "0.16 eV, or 4% of the shifts' mean size"}, "clean_face's_top_atoms'_binding_energies_in_r²SCAN_eV": ["N bonded to 2 H and Si, 0.0 Å deep: 402.16", "N bonded to H and 2 Si, 1.5 Å deep: 400.95", "N bonded to 3 Si, 1.2 Å deep: 400.59", "N bonded to 3 Si, 2.9 Å deep: 400.64"], "structure": {"about": "In Å, with z along the outward normal. The atoms with lines are numbered, and the rest of the species and the slab's nearest atoms follow.", "cell_ang": [[13.158, 0.0, 0.0], [-6.579, 11.395, 0.0], [0.0, 0.0, 21.0]], "atoms": ["B1 0.00 0.00 0.00", "N2 0.32 0.77 -1.40", "H -1.21 0.03 0.16", "H 0.59 0.61 0.87", "H 0.40 -1.14 -0.10", "H -0.06 1.71 -1.34", "H 1.33 0.92 -1.51", "Si -0.26 -0.04 -2.90", "H 1.94 -2.05 -1.21", "H -1.75 -2.03 -0.65", "H 0.09 -2.20 -2.22", "H -3.44 0.76 -0.59", "N 0.46 -1.58 -2.94", "N -1.94 -0.24 -2.74", "H 1.99 2.90 -2.28", "N 2.29 2.18 -2.93", "N 0.28 0.77 -4.33", "H -1.66 2.93 -2.09", "N 2.61 -2.78 -1.44", "N -2.01 -2.62 -1.44", "N -1.97 2.48 -2.95", "N -3.94 1.05 -1.42", "H 3.08 -3.10 -0.61", "Si 1.29 2.17 -4.33"]}, "run_times": ["the ground state of a slab in VASP, in PBEsol and then r²SCAN and then HSE06, with its answer to a field (163 atoms): 1,233 s on 16 vCPUs (AMD EPYC).", "a core hole of a slab in VASP, in PBEsol and then r²SCAN and then HSE06, 2 runs (163 atoms): 707 to 807 s each on 16 vCPUs (AMD EPYC, Intel Xeon)."]}